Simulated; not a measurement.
{"formula": "LiFeV(PO4)2(OH)2", "space_group": "P1", "property": "band gap", "method": {"name": "HSE06, without phonons or spin–orbit coupling", "program": "dft", "known_error": "In our tests on 44 magnetic insulators of 3d metals, HSE06 missed the measured gap, mostly an edge of absorption, by 0.7 eV on average, and was usually too wide."}, "notes": ["Whether the gap is direct is judged in the zone of the magnetic cell, which is twice as large as the crystal's primitive cell and folds its bands.", "Excitations within a partly filled d shell can absorb light far below this gap.", "The remaining notes are on the crystal's structure and ground state.", "r²SCAN+U can choose the wrong magnetic order, or give one to a crystal that really has none."], "structure": {"cell": {"a": 5.245, "b": 5.235, "c": 7.312, "alpha": 105.99, "beta": 109.13, "gamma": 98.63}, "sites": [["Li", "1a", -0.0304, -0.0148, -0.0141], ["Fe", "1a", 0.7885, 0.4079, 0.8561], ["V", "1a", 0.7977, 0.4238, 0.3663], ["H", "1a", 0.1348, 0.445, 0.1982], ["H", "1a", 0.4742, 0.4704, 0.5434], ["P", "1a", 0.1279, 0.077, 0.6286], ["P", "1a", 0.469, 0.7639, 0.0964], ["O", "1a", 0.0438, 0.7752, 0.4791], ["O", "1a", 0.0911, 0.2699, 0.5009], ["O", "1a", 0.1609, 0.6942, 0.9545], ["O", "1a", 0.4324, 0.1484, 0.7722], ["O", "1a", 0.4971, 0.577, 0.2289], ["O", "1a", 0.5478, 0.07, 0.2347], ["O", "1a", 0.6734, 0.4821, 0.5884], ["O", "1a", 0.662, 0.7313, 0.9791], ["O", "1a", 0.9429, 0.102, 0.7531], ["O", "1a", 0.9348, 0.3501, 0.1358]], "relaxed_in": "r²SCAN+U (U = 2.5 eV on Fe and 1 eV on V)", "starting_structure": "a calculated one from the Materials Project"}, "values": {"band_gap_eV": 3.08, "gap_type": "indirect", "least_direct_gap_eV": 3.16, "sizes_of_the_largest_moments_within_atomic_spheres_μB": {"Fe": 4.05, "V": 0.8}}, "ground_state": {"method": "r²SCAN+U", "program": "dft", "energy_above_hull_meV_per_atom": 14, "band_gap_eV": 1.46, "magnetic_order": "antiferromagnetic"}, "run_times": {"this_property": ["HSE06 single point with band energies (34 atoms, 24 k-points, bands at 5 k-points, spin-polarised): 4.6 min on 16 vCPUs (Intel Xeon)."]}}